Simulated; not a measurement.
{"formula": "TiFe6Ga", "space_group": "P4/mmm", "property": "relaxed structure and formation energy", "method": {"name": "r²SCAN", "program": "dft", "known_error": "On magnetic metals in our tests, it missed measured formation enthalpies by 0.08 eV per atom and volumes by 2% on average. Its competing phases and elements may have used any of our builds. Put on one zero, their energies agreed within 0.13 meV per atom in nine of ten, but about one magnetic run in fifty ended in another state."}, "notes": ["A learned potential took the relaxation's first steps, and DFT finished it. No distortion of lower symmetry was looked for, except any that an order of spins or orbitals brings, so the crystal may be unstable against one.", "The hull is built from a list of measured and predicted phases of these elements, in the same method. Most of those were relaxed by a learned potential and then loosely by DFT, which in a few left the potential's cell as it was.", "In our tests the cohesive energies of 22 transition metals missed by 0.4 eV per atom on average, and a compound carries its elements' errors in proportion.", "The states at the Fermi level are averaged over about 0.1 eV.", "A label such as Fe1 counts that element's sites, in the structure's order.", "The formation energy is relative to ω-Ti (lower in r²SCAN than its usual form), ferromagnetic bcc Fe and α-Ga.", "Our list of phases has no other structure of this formula, so none was compared.", "r²SCAN puts the magnetic metals Cr, Fe and Co too low in energy beside many of their compounds, so one that has been made can seem unstable, most of all where that element is among its competing phases. In our tests, the formation energies of CoSb, Co₂P, Zr₂Co, HfCo₂, FeGe, FeSi and Cr₃Si lay about 0.1 to 0.2 eV per atom above measured ones, but those of Pt's alloys with Cr or Fe (CrPt₃, FePt, FePt₃ and Fe₃Pt) lay about as far below.", "r²SCAN can give a metal moments that are too large, or that the real one lacks, and can choose the wrong order."], "values": {"formation_energy_eV_per_atom": -0.085, "energy_above_hull_meV_per_atom": 67, "cohesive_energy_eV_per_atom": 4.52, "band_gap_eV": 0.0, "states_at_fermi_level_per_eV_per_atom": 0.43, "unenhanced_sommerfeld_coefficient_mJ_per_K2_per_mol_of_atoms": 1.02, "density_g_per_cm3": 7.6, "volume_Å3_per_atom": 12.37, "magnetic_order": "ferrimagnetic", "kind_of_order_is_decided_in_this_method": true, "net_moment_μB_per_formula_unit": 13.22, "dimensions_of_bonding": 3, "is_polar": false, "nearest_neighbours_Å": {"Fe–Fe": 2.51, "Fe–Ga": 2.51, "Ti–Fe": 2.51}, "neighbours": {"Ti": "12 Fe (4 at 2.51 and 8 at 2.70 Å) [cuboctahedron]", "Fe1": "4 Ti at 2.51 Å and 8 Fe at 2.70 Å [cuboctahedron]", "Fe2": "4 Ga at 2.51 Å and 8 Fe at 2.60 Å [cuboctahedron]", "Fe3": "8 Fe (4 at 2.51, 2 at 2.60 and 2 at 2.70 Å), 2 Ga at 2.60 Å and 2 Ti at 2.70 Å [cuboctahedron]", "Ga": "12 Fe (4 at 2.51 and 8 at 2.60 Å) [cuboctahedron]"}, "shortest_distances_of_other_pairs_Å": {"Ti–Ti": 3.55, "Ga–Ga": 3.55, "Ti–Ga": 3.93}, "lowest_mixture_of_other_formulas": [{"formula": "Fe5Ga", "space_group": "C2/m", "share_of_atoms": 0.375, "formation_energy_eV_per_atom": -0.09, "structure_is_by_analogy": true}, {"formula": "Ti2Fe3Ga", "space_group": "P6_3/mmc", "share_of_atoms": 0.375, "formation_energy_eV_per_atom": -0.316, "structure_is_by_analogy": true}, {"formula": "Fe", "share_of_atoms": 0.25}], "energy_above_that_mixture_meV_per_atom": 67}, "structure": {"cell": {"a": 3.546, "c": 7.868}, "sites": [["Ti", "1a", 0, 0, 0], ["Fe", "1c", 0.5, 0.5, 0], ["Fe", "1d", 0.5, 0.5, 0.5], ["Fe", "4i", 0, 0.5, 0.2586], ["Ga", "1b", 0, 0, 0.5]], "relaxed_in": "r²SCAN", "before_relaxation": {"source": "a guess, made by putting other elements into another crystal's structure, and relaxing or resizing it with learned potentials", "space_group": "P4/mmm", "cell": {"a": 3.538, "c": 7.89}, "sites": [["Ti", "1a", 0, 0, 0], ["Fe", "1c", 0.5, 0.5, 0], ["Fe", "1d", 0.5, 0.5, 0.5], ["Fe", "4i", 0, 0.5, 0.259], ["Ga", "1b", 0, 0, 0.5]]}}, "notes_on_the_results": {"notes": ["The relaxed crystal is itself among the listed phases, one built by analogy with a form of TiNi₆Ga."]}, "run_times": {"relaxation_and_ground_state": ["The learned potential PET-OMat, first guess at the structure, which DFT may not use (8 atoms): 9 s on 4 vCPUs (Intel Xeon).", "r²SCAN single point, 6 runs (8 atoms, spin-polarised): from 19 s to 1.9 min (both of those: 432 k-points, light settings) on 4 vCPUs, summing to 6.1 min.", "r²SCAN relaxation, 3 runs (spin-polarised): from 8 s (8 atoms, 384 k-points, 5 steps) to 71 s (16 atoms, 192 k-points, 13 steps) on 16 vCPUs, summing to 2.3 min.", "r²SCAN single point, 32 runs (8 atoms): from 7 s (432 k-points, light settings) to 84 s (432 k-points, spin-polarised, light settings) on 4 vCPUs, summing to 18 min.", "r²SCAN single point, 8 runs (16 atoms, spin-polarised): from 8 s (256 k-points, light settings) to 36 s (432 k-points) on 16 vCPUs, summing to 2.4 min.", "r²SCAN single point with band energies (8 atoms, 968 k-points, bands at 214 k-points, spin-polarised): 22 s on 16 vCPUs (AMD EPYC).", "Together these used 3.0 vCPU-hours."]}}